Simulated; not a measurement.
{"material": "amorphous Al₀.₇Y₀.₃O₁.₅ on GaN", "family": "amorphous insulators on GaN and silicon carbide", "design": {"channel": "GaN", "host": "Al", "guest": "Y", "share": 0.3, "nitrogen": 0}, "what": "one periodic stack of amorphous Al₀.₇Y₀.₃O₁.₅ and GaN(0001), with two interfaces", "formula": "Al35Ga120Y15H18N120O84", "method": "Quenched from the melt with the learned potential PET-MAD, and partly relaxed in r²SCAN with the channel's inner planes held. The barriers use this stack's line-up, HSE06 edges for the channel, and dielectric-dependent PBE0 edges for the vibrating glass. The channel is two mirrored halves, whose backs are capped with hydrogen and face each other across a gap.", "check_against_measurements": {"summary": "Barriers for holes were compared with 18 photoemission values from three groups, mostly of simple oxides on GaN. A change of insulator within one group's values was 0.63 eV off, against 1.03 eV for predicting no change, but among the metal oxides alone it was hardly better than predicting no change. Barriers for electrons failed the same check (1.6 eV off, no better than no change), and oxynitrides, the interface's own dipole and the other properties are unchecked.", "properties": {"barrier for holes": {"bar": "missed, with an error in a change of 0.63 eV, where 0.5 was allowed and predicting no change gives 1.03", "least_change_taken_as_resolved": "0.65 eV"}}, "failed": {"barrier for electrons": "an error in a change of 1.63 eV, against a bar of 0.50 and 1.60 for predicting no change"}}, "known_limit": "Against 12 measured cases on GaN and SiC, ten of this method's conduction edges were within about 0.8 eV, as often high as low. MgO's was about 3 eV too low, and that of an oxide of Al and Ti 1.5 eV too high. So a change in the barrier for electrons between insulators was no better than predicting none.", "caveats": ["By our own rule, a cell is partly crystallised if its cations' strongest Bragg peak is over half a perfect crystal's. Glassy ones have 0.15 to 0.4 of it, and some lie between.", "The hybrid's gaps of these glasses can miss those of real films by about 2 eV either way. Silica's is 9.9 eV against a measured 8.9 (Afanas'ev and Stesmans, 2000), and MgO's barriers on GaN are 2.3 eV for holes and 0.1 for electrons, against a measured 1.2 and 2.8 (Supardan and colleagues, 2019)."], "against_photoemission": "This very pair wasn't compared. In the check's Al₂O₃ on GaN, the insulator's conduction edge over the channel's valence edge is 0.13 eV above the median of 3 series of measurements (whose values span 0.8 eV), and the barrier for holes is within 0.1 eV of the median of 2 series of measurements (whose values span 0.8 eV). This design may miss by another amount.", "quench_ps": 13.8, "partly_crystallised": false, "strongest_bragg_peak_of_the_cations": 0.183, "barriers_ev": {"electrons": 1.823, "holes": 1.601}, "r2scan_gap_at_one_k_point_ev": 2.394, "largest_force_left_ev_angstrom": 0.114, "structure_from_learned_potential": {"lattice_angstrom": [[9.567, 5.524, 0.0], [-9.567, 5.524, 0.0], [0.0, 0.0, 46.671]], "sites_fractional": [["Ga", 0.9988, 0.4986, 0.6028], ["Ga", 0.1709, 0.831, 0.6025], ["Ga", 0.0027, 0.9945, 0.597], ["Ga", 0.1622, 0.3236, 0.6019], ["Ga", 0.3384, 0.6617, 0.602], ["Ga", 0.3325, 0.1668, 0.5987], ["Ga", 0.5011, 0.492, 0.5997], ["Ga", 0.6715, 0.8319, 0.6003], ["Ga", 0.4979, 0.9953, 0.6034], ["Ga", 0.663, 0.3256, 0.6006], ["Ga", 0.8305, 0.6579, 0.6006], ["Ga", 0.8324, 0.1674, 0.6044], ["N", 0.1698, 0.6619, 0.5888], ["N", 0.3343, 0.9989, 0.5878], ["N", 0.166, 0.1644, 0.5852], ["N", 0.3309, 0.4918, 0.5883], ["N", 0.5014, 0.8307, 0.5884], ["N", 0.5013, 0.3295, 0.5858], ["N", 0.6669, 0.6626, 0.5866], ["N", 0.8352, 0.0023, 0.5883], ["N", 0.6658, 0.1596, 0.5883], ["N", 0.8315, 0.4922, 0.5877], ["N", 0.0007, 0.8227, 0.5869], ["N", 0.9985, 0.3319, 0.5891], ["Ga", 0.167, 0.6659, 0.5463], ["Ga", 0.3337, 0.9995, 0.5458], ["Ga", 0.1672, 0.1674, 0.5444], ["Ga", 0.3326, 0.4987, 0.546], ["Ga", 0.4999, 0.8333, 0.5461], ["Ga", 0.5006, 0.3331, 0.5446], ["Ga", 0.6669, 0.6662, 0.5452], ["Ga", 0.8331, 0.0012, 0.5458], ["Ga", 0.6666, 0.1652, 0.5462], ["Ga", 0.8333, 0.4988, 0.5457], ["Ga", 0.0005, 0.831, 0.5452], ["Ga", 0.9994, 0.333, 0.5465], ["N", 0.0, 0.5, 0.5318], ["N", 0.1667, 0.8333, 0.5318], ["N", 0.0, 0.0, 0.5318], ["N", 0.1667, 0.3333, 0.5318], ["N", 0.3333, 0.6667, 0.5318], ["N", 0.3333, 0.1667, 0.5318], ["N", 0.5, 0.5, 0.5318], ["N", 0.6667, 0.8333, 0.5318], ["N", 0.5, 0.0, 0.5318], ["N", 0.6667, 0.3333, 0.5318], ["N", 0.8333, 0.6667, 0.5318], ["N", 0.8333, 0.1667, 0.5318], ["Ga", 0.0, 0.5, 0.4899], ["Ga", 0.1667, 0.8333, 0.4899], ["Ga", 0.0, 0.0, 0.4899], ["Ga", 0.1667, 0.3333, 0.4899], ["Ga", 0.3333, 0.6667, 0.4899], ["Ga", 0.3333, 0.1667, 0.4899], ["Ga", 0.5, 0.5, 0.4899], ["Ga", 0.6667, 0.8333, 0.4899], ["Ga", 0.5, 0.0, 0.4899], ["Ga", 0.6667, 0.3333, 0.4899], ["Ga", 0.8333, 0.6667, 0.4899], ["Ga", 0.8333, 0.1667, 0.4899], ["N", 0.1667, 0.6667, 0.4762], ["N", 0.3333, 1.0, 0.4762], ["N", 0.1667, 0.1667, 0.4762], ["N", 0.3333, 0.5, 0.4762], ["N", 0.5, 0.8333, 0.4762], ["N", 0.5, 0.3333, 0.4762], ["N", 0.6667, 0.6667, 0.4762], ["N", 0.8333, 1.0, 0.4762], ["N", 0.6667, 0.1667, 0.4762], ["N", 0.8333, 0.5, 0.4762], ["N", 0.0, 0.8333, 0.4762], ["N", 1.0, 0.3333, 0.4762], ["Ga", 0.1667, 0.6667, 0.4342], ["Ga", 0.3333, 1.0, 0.4342], ["Ga", 0.1667, 0.1667, 0.4342], ["Ga", 0.3333, 0.5, 0.4342], ["Ga", 0.5, 0.8333, 0.4342], ["Ga", 0.5, 0.3333, 0.4342], ["Ga", 0.6667, 0.6667, 0.4342], ["Ga", 0.8333, 1.0, 0.4342], ["Ga", 0.6667, 0.1667, 0.4342], ["Ga", 0.8333, 0.5, 0.4342], ["Ga", 0.0, 0.8333, 0.4342], ["Ga", 1.0, 0.3333, 0.4342], ["N", 0.0, 0.5, 0.4205], ["N", 0.1667, 0.8333, 0.4205], ["N", 0.0, 0.0, 0.4205], ["N", 0.1667, 0.3333, 0.4205], ["N", 0.3333, 0.6667, 0.4205], ["N", 0.3333, 0.1667, 0.4205], ["N", 0.5, 0.5, 0.4205], ["N", 0.6667, 0.8333, 0.4205], ["N", 0.5, 0.0, 0.4205], ["N", 0.6667, 0.3333, 0.4205], ["N", 0.8333, 0.6667, 0.4205], ["N", 0.8333, 0.1667, 0.4205], ["Ga", 0.0, 0.5, 0.3786], ["Ga", 0.1667, 0.8333, 0.3786], ["Ga", 0.0, 0.0, 0.3786], ["Ga", 0.1667, 0.3333, 0.3786], ["Ga", 0.3333, 0.6667, 0.3786], ["Ga", 0.3333, 0.1667, 0.3786], ["Ga", 0.5, 0.5, 0.3786], ["Ga", 0.6667, 0.8333, 0.3786], ["Ga", 0.5, 0.0, 0.3786], ["Ga", 0.6667, 0.3333, 0.3786], ["Ga", 0.8333, 0.6667, 0.3786], ["Ga", 0.8333, 0.1667, 0.3786], ["N", 0.1667, 0.6667, 0.3649], ["N", 0.3333, 1.0, 0.3649], ["N", 0.1667, 0.1667, 0.3649], ["N", 0.3333, 0.5, 0.3649], ["N", 0.5, 0.8333, 0.3649], ["N", 0.5, 0.3333, 0.3649], ["N", 0.6667, 0.6667, 0.3649], ["N", 0.8333, 1.0, 0.3649], ["N", 0.6667, 0.1667, 0.3649], ["N", 0.8333, 0.5, 0.3649], ["N", 0.0, 0.8333, 0.3649], ["N", 1.0, 0.3333, 0.3649], ["H", 0.3333, 1.0, 0.343], ["H", 0.1667, 0.1667, 0.343], ["H", 0.3333, 0.5, 0.343], ["H", 0.5, 0.8333, 0.343], ["H", 0.6667, 0.6667, 0.343], ["H", 0.6667, 0.1667, 0.343], ["H", 0.8333, 0.5, 0.343], ["H", 0.0, 0.8333, 0.343], ["H", 1.0, 0.3333, 0.343], ["Ga", 0.0049, 0.5031, 0.9996], ["Ga", 0.1673, 0.8362, 0.0001], ["Ga", 0.0058, 0.009, 0.0008], ["Ga", 0.1699, 0.3368, 0.0022], ["Ga", 0.3306, 0.6639, 0.0014], ["Ga", 0.3392, 0.1707, 0.0033], ["Ga", 0.5028, 0.5057, 0.9978], ["Ga", 0.6678, 0.8411, 0.0007], ["Ga", 0.5002, 0.0034, 0.9981], ["Ga", 0.6733, 0.3382, 0.9981], ["Ga", 0.8349, 0.6739, 0.0007], ["Ga", 0.8343, 0.1733, 0.9978], ["N", 0.1658, 0.6701, 0.0144], ["N", 0.3347, 0.0003, 0.014], ["N", 0.1707, 0.1711, 0.0151], ["N", 0.3378, 0.5013, 0.0144], ["N", 0.4981, 0.8357, 0.0131], ["N", 0.5083, 0.342, 0.0131], ["N", 0.6675, 0.6721, 0.0136], ["N", 0.8373, 0.0076, 0.0127], ["N", 0.6664, 0.1684, 0.0131], ["N", 0.8379, 0.5067, 0.0124], ["N", 0.0023, 0.8396, 0.0138], ["N", 0.0009, 0.3343, 0.0141], ["Ga", 0.166, 0.6668, 0.0558], ["Ga", 0.3339, 0.9992, 0.0557], ["Ga", 0.1669, 0.1671, 0.0565], ["Ga", 0.3348, 0.5002, 0.0559], ["Ga", 0.4997, 0.8341, 0.0553], ["Ga", 0.5026, 0.336, 0.0552], ["Ga", 0.6663, 0.6669, 0.0554], ["Ga", 0.834, 0.0017, 0.0552], ["Ga", 0.6665, 0.1667, 0.0549], ["Ga", 0.8339, 0.5005, 0.055], ["Ga", 0.0006, 0.8341, 0.0557], ["Ga", 0.9994, 0.3329, 0.0556], ["N", 0.0, 0.5, 0.0694], ["N", 0.1667, 0.8333, 0.0694], ["N", 0.0, 0.0, 0.0694], ["N", 0.1667, 0.3333, 0.0694], ["N", 0.3333, 0.6667, 0.0694], ["N", 0.3333, 0.1667, 0.0694], ["N", 0.5, 0.5, 0.0694], ["N", 0.6667, 0.8333, 0.0694], ["N", 0.5, 0.0, 0.0694], ["N", 0.6667, 0.3333, 0.0694], ["N", 0.8333, 0.6667, 0.0694], ["N", 0.8333, 0.1667, 0.0694], ["Ga", 0.0, 0.5, 0.1113], ["Ga", 0.1667, 0.8333, 0.1113], ["Ga", 0.0, 0.0, 0.1113], ["Ga", 0.1667, 0.3333, 0.1113], ["Ga", 0.3333, 0.6667, 0.1113], ["Ga", 0.3333, 0.1667, 0.1113], ["Ga", 0.5, 0.5, 0.1113], ["Ga", 0.6667, 0.8333, 0.1113], ["Ga", 0.5, 0.0, 0.1113], ["Ga", 0.6667, 0.3333, 0.1113], ["Ga", 0.8333, 0.6667, 0.1113], ["Ga", 0.8333, 0.1667, 0.1113], ["N", 0.1667, 0.6667, 0.125], ["N", 0.3333, 1.0, 0.125], ["N", 0.1667, 0.1667, 0.125], ["N", 0.3333, 0.5, 0.125], ["N", 0.5, 0.8333, 0.125], ["N", 0.5, 0.3333, 0.125], ["N", 0.6667, 0.6667, 0.125], ["N", 0.8333, 1.0, 0.125], ["N", 0.6667, 0.1667, 0.125], ["N", 0.8333, 0.5, 0.125], ["N", 0.0, 0.8333, 0.125], ["N", 1.0, 0.3333, 0.125], ["Ga", 0.1667, 0.6667, 0.1669], ["Ga", 0.3333, 1.0, 0.1669], ["Ga", 0.1667, 0.1667, 0.1669], ["Ga", 0.3333, 0.5, 0.1669], ["Ga", 0.5, 0.8333, 0.1669], ["Ga", 0.5, 0.3333, 0.1669], ["Ga", 0.6667, 0.6667, 0.1669], ["Ga", 0.8333, 1.0, 0.1669], ["Ga", 0.6667, 0.1667, 0.1669], ["Ga", 0.8333, 0.5, 0.1669], ["Ga", 0.0, 0.8333, 0.1669], ["Ga", 1.0, 0.3333, 0.1669], ["N", 0.0, 0.5, 0.1807], ["N", 0.1667, 0.8333, 0.1807], ["N", 0.0, 0.0, 0.1807], ["N", 0.1667, 0.3333, 0.1807], ["N", 0.3333, 0.6667, 0.1807], ["N", 0.3333, 0.1667, 0.1807], ["N", 0.5, 0.5, 0.1807], ["N", 0.6667, 0.8333, 0.1807], ["N", 0.5, 0.0, 0.1807], ["N", 0.6667, 0.3333, 0.1807], ["N", 0.8333, 0.6667, 0.1807], ["N", 0.8333, 0.1667, 0.1807], ["Ga", 0.0, 0.5, 0.2226], ["Ga", 0.1667, 0.8333, 0.2226], ["Ga", 0.0, 0.0, 0.2226], ["Ga", 0.1667, 0.3333, 0.2226], ["Ga", 0.3333, 0.6667, 0.2226], ["Ga", 0.3333, 0.1667, 0.2226], ["Ga", 0.5, 0.5, 0.2226], ["Ga", 0.6667, 0.8333, 0.2226], ["Ga", 0.5, 0.0, 0.2226], ["Ga", 0.6667, 0.3333, 0.2226], ["Ga", 0.8333, 0.6667, 0.2226], ["Ga", 0.8333, 0.1667, 0.2226], ["N", 0.1667, 0.6667, 0.2363], ["N", 0.3333, 1.0, 0.2363], ["N", 0.1667, 0.1667, 0.2363], ["N", 0.3333, 0.5, 0.2363], ["N", 0.5, 0.8333, 0.2363], ["N", 0.5, 0.3333, 0.2363], ["N", 0.6667, 0.6667, 0.2363], ["N", 0.8333, 1.0, 0.2363], ["N", 0.6667, 0.1667, 0.2363], ["N", 0.8333, 0.5, 0.2363], ["N", 0.0, 0.8333, 0.2363], ["N", 1.0, 0.3333, 0.2363], ["H", 0.3333, 1.0, 0.2582], ["H", 0.1667, 0.1667, 0.2582], ["H", 0.3333, 0.5, 0.2582], ["H", 0.5, 0.8333, 0.2582], ["H", 0.6667, 0.6667, 0.2582], ["H", 0.6667, 0.1667, 0.2582], ["H", 0.8333, 0.5, 0.2582], ["H", 0.0, 0.8333, 0.2582], ["H", 1.0, 0.3333, 0.2582], ["O", 0.0102, 0.3382, 0.9168], ["Y", 0.4392, 0.4988, 0.9088], ["Y", 0.346, 0.1517, 0.7174], ["O", 0.0496, 0.0263, 0.9604], ["O", 0.3245, 0.0519, 0.7704], ["O", 0.1456, 0.8288, 0.96], ["O", 0.5744, 0.4043, 0.9099], ["O", 0.2483, 0.9783, 0.8797], ["O", 0.0373, 0.7919, 0.7825], ["O", 0.828, 0.3117, 0.7404], ["O", 0.0094, 0.4675, 0.9611], ["O", 0.8219, 0.191, 0.6453], ["Al", 0.1691, 0.3649, 0.72], ["O", 0.6787, 0.1407, 0.8353], ["Y", 0.8767, 0.8361, 0.6636], ["O", 0.2404, 0.5666, 0.8465], ["O", 0.5753, 0.6651, 0.6875], ["Al", 0.6206, 0.3861, 0.7654], ["O", 0.7054, 0.2366, 0.9087], ["Y", 0.8629, 0.3858, 0.82], ["Al", 0.8401, 0.6643, 0.7804], ["O", 0.0937, 0.6496, 0.7392], ["O", 0.3679, 0.2026, 0.8244], ["Y", 0.717, 0.0625, 0.742], ["O", 0.7612, 0.9291, 0.8339], ["Y", 0.304, 0.7867, 0.9347], ["O", 0.2862, 0.6254, 0.9637], ["Al", 0.3045, 0.2576, 0.795], ["Al", 0.1101, 0.7881, 0.7139], ["Al", 0.8576, 0.3485, 0.9389], ["O", 0.1016, 0.9351, 0.7318], ["Al", 0.6346, 0.1579, 0.6616], ["Al", 0.7296, 0.4229, 0.8985], ["O", 0.1774, 0.2083, 0.7227], ["O", 0.9227, 0.0826, 0.7464], ["Al", 0.1422, 0.9716, 0.7694], ["Y", 0.4789, 0.0716, 0.8055], ["O", 0.3367, 0.511, 0.7249], ["O", 0.2903, 0.7308, 0.7901], ["O", 0.0871, 0.3675, 0.7526], ["O", 0.7856, 0.5296, 0.7562], ["Al", 0.677, 0.7571, 0.7194], ["O", 0.4938, 0.6934, 0.8144], ["O", 0.9996, 0.5193, 0.6431], ["O", 0.8488, 0.8656, 0.7095], ["O", 0.2017, 0.0318, 0.6792], ["O", 0.8911, 0.3021, 0.8649], ["O", 0.909, 0.202, 0.8], ["Al", 0.4779, 0.5082, 0.7085], ["O", 0.6358, 0.3022, 0.7977], ["O", 0.9943, 0.0981, 0.681], ["O", 0.7076, 0.6635, 0.8477], ["Al", 0.2006, 0.189, 0.9482], ["O", 0.3919, 0.8821, 0.8404], ["O", 0.8281, 0.6436, 0.6403], ["Al", 0.9672, 0.2241, 0.8862], ["Al", 0.2444, 0.4101, 0.8431], ["O", 0.2646, 0.5505, 0.913], ["O", 0.8415, 0.0527, 0.8964], ["Y", 0.5702, 0.4247, 0.8301], ["O", 0.6804, 0.8038, 0.6394], ["O", 0.8396, 0.7257, 0.9612], ["O", 0.3689, 0.6508, 0.6426], ["Al", 0.0075, 0.0407, 0.7179], ["O", 0.2338, 0.3599, 0.8073], ["Al", 0.6904, 0.2177, 0.8688], ["O", 0.5991, 0.5905, 0.7362], ["Al", 0.5281, 0.6518, 0.6515], ["O", 0.8026, 0.5637, 0.8119], ["O", 0.9955, 0.6984, 0.6856], ["O", 0.67, 0.8498, 0.9607], ["O", 0.4323, 0.3562, 0.6906], ["O", 0.1807, 0.3288, 0.9617], ["O", 0.6925, 0.3351, 0.9589], ["Al", 0.9844, 0.2455, 0.6655], ["O", 0.0806, 0.3878, 0.6902], ["O", 0.89, 0.499, 0.9138], ["Y", 0.675, 0.0102, 0.9305], ["Al", 0.4008, 0.962, 0.8738], ["Y", 0.4732, 0.6374, 0.7667], ["Al", 0.8793, 0.551, 0.664], ["Al", 0.9837, 0.4546, 0.7509], ["O", 0.983, 0.5832, 0.8489], ["O", 0.5119, 0.4895, 0.6398], ["O", 0.4676, 0.15, 0.6784], ["O", 0.6499, 0.7119, 0.9103], ["O", 0.6294, 0.0166, 0.7856], ["O", 0.3254, 0.2026, 0.6373], ["Y", 0.8129, 0.855, 0.8799], ["Al", 0.4851, 0.3139, 0.6574], ["O", 0.6272, 0.2997, 0.6396], ["O", 0.4719, 0.9173, 0.9032], ["O", 0.8188, 0.1809, 0.9584], ["O", 0.1339, 0.1225, 0.7815], ["O", 0.4001, 0.4227, 0.8605], ["Y", 0.2825, 0.1841, 0.8697], ["Al", 0.876, 0.6543, 0.8434], ["O", 0.7277, 0.7338, 0.7863], ["O", 0.2846, 0.2443, 0.9147], ["O", 0.9846, 0.8647, 0.9113], ["O", 0.2197, 0.8331, 0.6405], ["Al", 0.1542, 0.4593, 0.9436], ["Al", 0.7125, 0.3072, 0.7138], ["Al", 0.0297, 0.2091, 0.7743], ["O", 0.6887, 0.1469, 0.6979], ["O", 0.4872, 0.9983, 0.958], ["Al", 0.0865, 0.8337, 0.8866], ["O", 0.3402, 0.1799, 0.9642], ["O", 0.5286, 0.5447, 0.9585], ["O", 0.1537, 0.7338, 0.9005], ["Al", 0.3267, 0.9761, 0.6654], ["O", 0.5961, 0.8303, 0.7389], ["O", 0.4707, 0.3982, 0.7805], ["Al", 0.6762, 0.7026, 0.9474], ["Al", 0.7529, 0.0622, 0.8142], ["Y", 0.196, 0.6524, 0.6674], ["O", 0.2753, 0.8474, 0.6958], ["Y", 0.5003, 0.2049, 0.9333], ["Al", 0.152, 0.128, 0.6554], ["O", 0.4996, 0.0033, 0.6433], ["O", 0.9763, 0.8213, 0.8578], ["O", 0.1188, 0.2679, 0.6404], ["O", 0.7119, 0.3956, 0.8606], ["O", 0.7613, 0.4263, 0.6866], ["Al", 0.0078, 0.8547, 0.9478], ["Al", 0.3487, 0.7173, 0.825], ["Al", 0.6743, 0.7598, 0.8201], ["Y", 0.0757, 0.5271, 0.8836], ["O", 0.5012, 0.1466, 0.8724], ["Al", 0.1261, 0.6883, 0.7777], ["O", 0.5651, 0.2746, 0.7353], ["O", 0.03, 0.9819, 0.635], ["O", 0.0071, 0.5144, 0.7866], ["O", 0.121, 0.2631, 0.8656]]}, "structure_after_r2scan": {"lattice_angstrom": [[9.567, 5.524, 0.0], [-9.567, 5.524, 0.0], [0.0, 0.0, 46.671]], "sites_fractional": [["Ga", 0.9971, 0.4991, 0.6029], ["Ga", 0.1695, 0.8315, 0.6026], ["Ga", 0.0008, 0.9942, 0.597], ["Ga", 0.1603, 0.3235, 0.602], ["Ga", 0.3358, 0.6615, 0.6019], ["Ga", 0.33, 0.1665, 0.5988], ["Ga", 0.4992, 0.4921, 0.5997], ["Ga", 0.6693, 0.8313, 0.6003], ["Ga", 0.4963, 0.9949, 0.6036], ["Ga", 0.6603, 0.3249, 0.6008], ["Ga", 0.8286, 0.6576, 0.6007], ["Ga", 0.8307, 0.1678, 0.6045], ["N", 0.1681, 0.6624, 0.5888], ["N", 0.3331, 0.999, 0.5879], ["N", 0.1641, 0.1643, 0.5852], ["N", 0.3292, 0.4918, 0.5882], ["N", 0.4996, 0.8304, 0.5884], ["N", 0.4991, 0.3293, 0.5858], ["N", 0.6653, 0.6621, 0.5865], ["N", 0.8333, 0.0021, 0.5883], ["N", 0.6642, 0.1596, 0.5883], ["N", 0.8295, 0.4916, 0.5878], ["N", 0.9991, 0.8225, 0.5869], ["N", 0.9971, 0.3324, 0.5891], ["Ga", 0.1668, 0.6659, 0.5464], ["Ga", 0.3336, 0.9996, 0.546], ["Ga", 0.167, 0.1676, 0.5444], ["Ga", 0.3323, 0.4987, 0.546], ["Ga", 0.4997, 0.8334, 0.5461], ["Ga", 0.5004, 0.3332, 0.5448], ["Ga", 0.6668, 0.6661, 0.5452], ["Ga", 0.8328, 0.0013, 0.5458], ["Ga", 0.6664, 0.1653, 0.5463], ["Ga", 0.833, 0.4987, 0.5459], ["Ga", 0.0003, 0.8309, 0.5454], ["Ga", 0.9992, 0.3332, 0.5466], ["N", 0.0, 0.5, 0.5318], ["N", 0.1667, 0.8333, 0.5318], ["N", 0.0, 0.0, 0.5318], ["N", 0.1667, 0.3333, 0.5318], ["N", 0.3333, 0.6667, 0.5318], ["N", 0.3333, 0.1667, 0.5318], ["N", 0.5, 0.5, 0.5318], ["N", 0.6667, 0.8333, 0.5318], ["N", 0.5, 0.0, 0.5318], ["N", 0.6667, 0.3333, 0.5318], ["N", 0.8333, 0.6667, 0.5318], ["N", 0.8333, 0.1667, 0.5318], ["Ga", 0.0, 0.5, 0.4899], ["Ga", 0.1667, 0.8333, 0.4899], ["Ga", 0.0, 0.0, 0.4899], ["Ga", 0.1667, 0.3333, 0.4899], ["Ga", 0.3333, 0.6667, 0.4899], ["Ga", 0.3333, 0.1667, 0.4899], ["Ga", 0.5, 0.5, 0.4899], ["Ga", 0.6667, 0.8333, 0.4899], ["Ga", 0.5, 0.0, 0.4899], ["Ga", 0.6667, 0.3333, 0.4899], ["Ga", 0.8333, 0.6667, 0.4899], ["Ga", 0.8333, 0.1667, 0.4899], ["N", 0.1667, 0.6667, 0.4762], ["N", 0.3333, 1.0, 0.4762], ["N", 0.1667, 0.1667, 0.4762], ["N", 0.3333, 0.5, 0.4762], ["N", 0.5, 0.8333, 0.4762], ["N", 0.5, 0.3333, 0.4762], ["N", 0.6667, 0.6667, 0.4762], ["N", 0.8333, 1.0, 0.4762], ["N", 0.6667, 0.1667, 0.4762], ["N", 0.8333, 0.5, 0.4762], ["N", 0.0, 0.8333, 0.4762], ["N", 1.0, 0.3333, 0.4762], ["Ga", 0.1667, 0.6667, 0.4342], ["Ga", 0.3333, 1.0, 0.4342], ["Ga", 0.1667, 0.1667, 0.4342], ["Ga", 0.3333, 0.5, 0.4342], ["Ga", 0.5, 0.8333, 0.4342], ["Ga", 0.5, 0.3333, 0.4342], ["Ga", 0.6667, 0.6667, 0.4342], ["Ga", 0.8333, 1.0, 0.4342], ["Ga", 0.6667, 0.1667, 0.4342], ["Ga", 0.8333, 0.5, 0.4342], ["Ga", 0.0, 0.8333, 0.4342], ["Ga", 1.0, 0.3333, 0.4342], ["N", 0.0, 0.5, 0.4205], ["N", 0.1667, 0.8333, 0.4205], ["N", 0.0, 0.0, 0.4205], ["N", 0.1667, 0.3333, 0.4205], ["N", 0.3333, 0.6667, 0.4205], ["N", 0.3333, 0.1667, 0.4205], ["N", 0.5, 0.5, 0.4205], ["N", 0.6667, 0.8333, 0.4205], ["N", 0.5, 0.0, 0.4205], ["N", 0.6667, 0.3333, 0.4205], ["N", 0.8333, 0.6667, 0.4205], ["N", 0.8333, 0.1667, 0.4205], ["Ga", 0.0, 0.5, 0.3786], ["Ga", 0.1667, 0.8333, 0.3786], ["Ga", 0.0, 0.0, 0.3786], ["Ga", 0.1667, 0.3333, 0.3786], ["Ga", 0.3333, 0.6667, 0.3786], ["Ga", 0.3333, 0.1667, 0.3786], ["Ga", 0.5, 0.5, 0.3786], ["Ga", 0.6667, 0.8333, 0.3786], ["Ga", 0.5, 0.0, 0.3786], ["Ga", 0.6667, 0.3333, 0.3786], ["Ga", 0.8333, 0.6667, 0.3786], ["Ga", 0.8333, 0.1667, 0.3786], ["N", 0.1667, 0.6667, 0.3649], ["N", 0.3333, 1.0, 0.3649], ["N", 0.1667, 0.1667, 0.3649], ["N", 0.3333, 0.5, 0.3649], ["N", 0.5, 0.8333, 0.3649], ["N", 0.5, 0.3333, 0.3649], ["N", 0.6667, 0.6667, 0.3649], ["N", 0.8333, 1.0, 0.3649], ["N", 0.6667, 0.1667, 0.3649], ["N", 0.8333, 0.5, 0.3649], ["N", 0.0, 0.8333, 0.3649], ["N", 1.0, 0.3333, 0.3649], ["H", 0.3333, 1.0, 0.343], ["H", 0.1667, 0.1667, 0.343], ["H", 0.3333, 0.5, 0.343], ["H", 0.5, 0.8333, 0.343], ["H", 0.6667, 0.6667, 0.343], ["H", 0.6667, 0.1667, 0.343], ["H", 0.8333, 0.5, 0.343], ["H", 0.0, 0.8333, 0.343], ["H", 1.0, 0.3333, 0.343], ["Ga", 0.0041, 0.5034, 0.9994], ["Ga", 0.1663, 0.8364, 0.9999], ["Ga", 0.0054, 0.0094, 0.0007], ["Ga", 0.1692, 0.3375, 0.0021], ["Ga", 0.3301, 0.6643, 0.0011], ["Ga", 0.3387, 0.1714, 0.0026], ["Ga", 0.5023, 0.5066, 0.9979], ["Ga", 0.6675, 0.8418, 0.0006], ["Ga", 0.4995, 0.0041, 0.998], ["Ga", 0.6722, 0.3382, 0.9979], ["Ga", 0.834, 0.6742, 0.0006], ["Ga", 0.8336, 0.174, 0.9977], ["N", 0.1652, 0.6706, 0.0143], ["N", 0.3337, 0.001, 0.0138], ["N", 0.1706, 0.1718, 0.0149], ["N", 0.3371, 0.5016, 0.0144], ["N", 0.4977, 0.8362, 0.0131], ["N", 0.5075, 0.3423, 0.0129], ["N", 0.6674, 0.673, 0.0137], ["N", 0.8373, 0.0084, 0.0127], ["N", 0.6661, 0.169, 0.0132], ["N", 0.8372, 0.5071, 0.0123], ["N", 0.0016, 0.84, 0.0138], ["N", 0.0006, 0.3351, 0.014], ["Ga", 0.1659, 0.6669, 0.0557], ["Ga", 0.3338, 0.9994, 0.0555], ["Ga", 0.167, 0.1673, 0.0563], ["Ga", 0.3346, 0.5002, 0.0558], ["Ga", 0.4995, 0.8342, 0.0552], ["Ga", 0.5024, 0.3359, 0.055], ["Ga", 0.6662, 0.667, 0.0554], ["Ga", 0.8341, 0.0019, 0.0551], ["Ga", 0.6664, 0.1667, 0.0548], ["Ga", 0.8338, 0.5006, 0.0549], ["Ga", 0.0004, 0.8341, 0.0556], ["Ga", 0.9993, 0.333, 0.0555], ["N", 0.0, 0.5, 0.0694], ["N", 0.1667, 0.8333, 0.0694], ["N", 0.0, 0.0, 0.0694], ["N", 0.1667, 0.3333, 0.0694], ["N", 0.3333, 0.6667, 0.0694], ["N", 0.3333, 0.1667, 0.0694], ["N", 0.5, 0.5, 0.0694], ["N", 0.6667, 0.8333, 0.0694], ["N", 0.5, 0.0, 0.0694], ["N", 0.6667, 0.3333, 0.0694], ["N", 0.8333, 0.6667, 0.0694], ["N", 0.8333, 0.1667, 0.0694], ["Ga", 0.0, 0.5, 0.1113], ["Ga", 0.1667, 0.8333, 0.1113], ["Ga", 0.0, 0.0, 0.1113], ["Ga", 0.1667, 0.3333, 0.1113], ["Ga", 0.3333, 0.6667, 0.1113], ["Ga", 0.3333, 0.1667, 0.1113], ["Ga", 0.5, 0.5, 0.1113], ["Ga", 0.6667, 0.8333, 0.1113], ["Ga", 0.5, 0.0, 0.1113], ["Ga", 0.6667, 0.3333, 0.1113], ["Ga", 0.8333, 0.6667, 0.1113], ["Ga", 0.8333, 0.1667, 0.1113], ["N", 0.1667, 0.6667, 0.125], ["N", 0.3333, 1.0, 0.125], ["N", 0.1667, 0.1667, 0.125], ["N", 0.3333, 0.5, 0.125], ["N", 0.5, 0.8333, 0.125], ["N", 0.5, 0.3333, 0.125], ["N", 0.6667, 0.6667, 0.125], ["N", 0.8333, 1.0, 0.125], ["N", 0.6667, 0.1667, 0.125], ["N", 0.8333, 0.5, 0.125], ["N", 0.0, 0.8333, 0.125], ["N", 1.0, 0.3333, 0.125], ["Ga", 0.1667, 0.6667, 0.1669], ["Ga", 0.3333, 1.0, 0.1669], ["Ga", 0.1667, 0.1667, 0.1669], ["Ga", 0.3333, 0.5, 0.1669], ["Ga", 0.5, 0.8333, 0.1669], ["Ga", 0.5, 0.3333, 0.1669], ["Ga", 0.6667, 0.6667, 0.1669], ["Ga", 0.8333, 1.0, 0.1669], ["Ga", 0.6667, 0.1667, 0.1669], ["Ga", 0.8333, 0.5, 0.1669], ["Ga", 0.0, 0.8333, 0.1669], ["Ga", 1.0, 0.3333, 0.1669], ["N", 0.0, 0.5, 0.1807], ["N", 0.1667, 0.8333, 0.1807], ["N", 0.0, 0.0, 0.1807], ["N", 0.1667, 0.3333, 0.1807], ["N", 0.3333, 0.6667, 0.1807], ["N", 0.3333, 0.1667, 0.1807], ["N", 0.5, 0.5, 0.1807], ["N", 0.6667, 0.8333, 0.1807], ["N", 0.5, 0.0, 0.1807], ["N", 0.6667, 0.3333, 0.1807], ["N", 0.8333, 0.6667, 0.1807], ["N", 0.8333, 0.1667, 0.1807], ["Ga", 0.0, 0.5, 0.2226], ["Ga", 0.1667, 0.8333, 0.2226], ["Ga", 0.0, 0.0, 0.2226], ["Ga", 0.1667, 0.3333, 0.2226], ["Ga", 0.3333, 0.6667, 0.2226], ["Ga", 0.3333, 0.1667, 0.2226], ["Ga", 0.5, 0.5, 0.2226], ["Ga", 0.6667, 0.8333, 0.2226], ["Ga", 0.5, 0.0, 0.2226], ["Ga", 0.6667, 0.3333, 0.2226], ["Ga", 0.8333, 0.6667, 0.2226], ["Ga", 0.8333, 0.1667, 0.2226], ["N", 0.1667, 0.6667, 0.2363], ["N", 0.3333, 1.0, 0.2363], ["N", 0.1667, 0.1667, 0.2363], ["N", 0.3333, 0.5, 0.2363], ["N", 0.5, 0.8333, 0.2363], ["N", 0.5, 0.3333, 0.2363], ["N", 0.6667, 0.6667, 0.2363], ["N", 0.8333, 1.0, 0.2363], ["N", 0.6667, 0.1667, 0.2363], ["N", 0.8333, 0.5, 0.2363], ["N", 0.0, 0.8333, 0.2363], ["N", 1.0, 0.3333, 0.2363], ["H", 0.3333, 1.0, 0.2582], ["H", 0.1667, 0.1667, 0.2582], ["H", 0.3333, 0.5, 0.2582], ["H", 0.5, 0.8333, 0.2582], ["H", 0.6667, 0.6667, 0.2582], ["H", 0.6667, 0.1667, 0.2582], ["H", 0.8333, 0.5, 0.2582], ["H", 0.0, 0.8333, 0.2582], ["H", 1.0, 0.3333, 0.2582], ["O", 0.006, 0.3393, 0.9164], ["Y", 0.4346, 0.4987, 0.909], ["Y", 0.3377, 0.153, 0.7179], ["O", 0.0483, 0.0262, 0.9603], ["O", 0.311, 0.0775, 0.7717], ["O", 0.1427, 0.8286, 0.9598], ["O", 0.5711, 0.4061, 0.9107], ["O", 0.2402, 0.981, 0.8789], ["O", 0.0217, 0.7939, 0.7825], ["O", 0.8227, 0.3114, 0.7402], ["O", 0.0061, 0.4676, 0.9609], ["O", 0.8196, 0.1929, 0.645], ["Al", 0.1621, 0.3653, 0.7208], ["O", 0.6653, 0.1385, 0.8361], ["Y", 0.8738, 0.8363, 0.6636], ["O", 0.2341, 0.5695, 0.8457], ["O", 0.5623, 0.665, 0.6875], ["Al", 0.6147, 0.3791, 0.7655], ["O", 0.705, 0.2384, 0.9093], ["Y", 0.8529, 0.3863, 0.8205], ["Al", 0.8264, 0.6607, 0.7802], ["O", 0.0838, 0.6511, 0.74], ["O", 0.3644, 0.2013, 0.825], ["Y", 0.7005, 0.0567, 0.7423], ["O", 0.7513, 0.9294, 0.8335], ["Y", 0.2997, 0.7843, 0.9344], ["O", 0.2831, 0.6244, 0.9636], ["Al", 0.2985, 0.2469, 0.7938], ["Al", 0.1013, 0.7875, 0.7146], ["Al", 0.8538, 0.3486, 0.9387], ["O", 0.0934, 0.9354, 0.7321], ["Al", 0.6273, 0.1567, 0.6618], ["Al", 0.7265, 0.4283, 0.8987], ["O", 0.1673, 0.207, 0.7231], ["O", 0.9092, 0.081, 0.7457], ["Al", 0.1254, 0.9751, 0.7699], ["Y", 0.4667, 0.0686, 0.8064], ["O", 0.3321, 0.5057, 0.7261], ["O", 0.2778, 0.7547, 0.7923], ["O", 0.0782, 0.3673, 0.7531], ["O", 0.7784, 0.5249, 0.7567], ["Al", 0.6686, 0.7577, 0.7188], ["O", 0.4824, 0.6976, 0.8137], ["O", 0.9975, 0.5217, 0.6432], ["O", 0.841, 0.8665, 0.7088], ["O", 0.194, 0.0316, 0.6795], ["O", 0.8826, 0.302, 0.8647], ["O", 0.8961, 0.2025, 0.7999], ["Al", 0.472, 0.5073, 0.7083], ["O", 0.6288, 0.2988, 0.798], ["O", 0.9896, 0.1007, 0.6809], ["O", 0.6988, 0.6651, 0.8474], ["Al", 0.1982, 0.1897, 0.9479], ["O", 0.3902, 0.8886, 0.8416], ["O", 0.8246, 0.6434, 0.6403], ["Al", 0.9616, 0.2261, 0.8857], ["Al", 0.2442, 0.4157, 0.8427], ["O", 0.2599, 0.5519, 0.9129], ["O", 0.8372, 0.0542, 0.8959], ["Y", 0.5607, 0.4238, 0.8298], ["O", 0.676, 0.8015, 0.6392], ["O", 0.837, 0.7262, 0.9612], ["O", 0.3629, 0.6506, 0.6423], ["Al", 0.9978, 0.0417, 0.7177], ["O", 0.248, 0.366, 0.8076], ["Al", 0.6825, 0.2183, 0.8696], ["O", 0.5992, 0.5907, 0.7348], ["Al", 0.5219, 0.6511, 0.6513], ["O", 0.793, 0.5628, 0.812], ["O", 0.9885, 0.6988, 0.6859], ["O", 0.6689, 0.8509, 0.9607], ["O", 0.4257, 0.355, 0.6905], ["O", 0.1775, 0.3286, 0.9616], ["O", 0.6897, 0.3341, 0.9588], ["Al", 0.9812, 0.2485, 0.6657], ["O", 0.0792, 0.3917, 0.6902], ["O", 0.8871, 0.5008, 0.9137], ["Y", 0.6714, 0.0105, 0.9306], ["Al", 0.3937, 0.9644, 0.875], ["Y", 0.4717, 0.624, 0.7673], ["Al", 0.8756, 0.5516, 0.6641], ["Al", 0.975, 0.4558, 0.7518], ["O", 0.9726, 0.5848, 0.8494], ["O", 0.5068, 0.4886, 0.6397], ["O", 0.46, 0.1477, 0.6786], ["O", 0.6459, 0.7126, 0.9104], ["O", 0.6177, 0.0174, 0.7859], ["O", 0.3195, 0.2004, 0.6374], ["Y", 0.8059, 0.856, 0.8796], ["Al", 0.4785, 0.3118, 0.6575], ["O", 0.6193, 0.2968, 0.6395], ["O", 0.4672, 0.9182, 0.9036], ["O", 0.8166, 0.1807, 0.9584], ["O", 0.1123, 0.1205, 0.783], ["O", 0.3968, 0.4267, 0.8612], ["Y", 0.2754, 0.1872, 0.8695], ["Al", 0.8675, 0.6571, 0.843], ["O", 0.7097, 0.7246, 0.7866], ["O", 0.2775, 0.2459, 0.9143], ["O", 0.9792, 0.863, 0.911], ["O", 0.2146, 0.8332, 0.6409], ["Al", 0.1499, 0.4583, 0.9433], ["Al", 0.7082, 0.3058, 0.7136], ["Al", 0.0125, 0.2057, 0.7737], ["O", 0.6824, 0.1452, 0.6976], ["O", 0.4855, 0.9984, 0.9581], ["Al", 0.0806, 0.834, 0.8858], ["O", 0.339, 0.1807, 0.9635], ["O", 0.5261, 0.5472, 0.9588], ["O", 0.1538, 0.7384, 0.8993], ["Al", 0.3183, 0.9752, 0.6661], ["O", 0.5868, 0.826, 0.7393], ["O", 0.4673, 0.3959, 0.7793], ["Al", 0.6737, 0.7034, 0.9473], ["Al", 0.7408, 0.0628, 0.8146], ["Y", 0.192, 0.6525, 0.6682], ["O", 0.2669, 0.8462, 0.6964], ["Y", 0.4987, 0.2032, 0.9323], ["Al", 0.1463, 0.1287, 0.6557], ["O", 0.4955, 0.0026, 0.6432], ["O", 0.969, 0.8234, 0.8573], ["O", 0.1157, 0.2694, 0.6404], ["O", 0.7019, 0.3947, 0.8609], ["O", 0.7572, 0.4241, 0.6863], ["Al", 0.0048, 0.8542, 0.9474], ["Al", 0.3404, 0.7245, 0.825], ["Al", 0.6616, 0.7599, 0.8202], ["Y", 0.0711, 0.5287, 0.8832], ["O", 0.495, 0.149, 0.876], ["Al", 0.1128, 0.6918, 0.7788], ["O", 0.559, 0.2675, 0.7352], ["O", 0.0253, 0.9833, 0.635], ["O", 0.0016, 0.5162, 0.7873], ["O", 0.116, 0.2684, 0.865]]}, "definitions": "The barrier for holes is the channel's valence edge less the insulator's, and that for electrons is the insulator's conduction edge less the channel's. By our own rule, the glass's valence edge passes over one filled level for every 20 anions, which in oxides usually puts it 0.2 to 0.7 eV under the highest, and with nitrogen can put it further. Its conduction edge passes over up to as many empty levels that are spread over fewer than ten atoms.", "run_times": ["r²SCAN and HSE06 on the channel's crystal (4 atoms): 11 s on 16 vCPUs (Intel Xeon).", "melt, quench and vibrations of the glass with PET-MAD, 6 runs (115 atoms): 1,015 to 2,264 s each on 4 vCPUs (AMD EPYC, Intel Xeon).", "r²SCAN relaxation of the glass in the DFT code, 6 runs (115 atoms): 102 to 998 s each on 16 vCPUs (AMD EPYC, Intel Xeon).", "levels of the glass in the DFT code, once with HSE06 and twice with dielectric-dependent PBE0, 6 runs (115 atoms): 194 to 282 s each on 16 vCPUs (AMD EPYC, Intel Xeon).", "melt and quench of the insulator on the channel with PET-MAD, 10 runs (302 atoms): 1,193 to 2,043 s each on 16 vCPUs (AMD EPYC).", "r²SCAN relaxation of the stack in the DFT code, 10 runs (392 atoms): 319 to 809 s each on 16 vCPUs (AMD EPYC, Intel Xeon)."]}